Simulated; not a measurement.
{"formula": "Ca4RhAu", "space_group": "C2/c", "property": "electric field gradients and quadrupole couplings", "method": {"name": "r²SCAN", "program": "dft", "known_error": "These runs use's own PAW data, which differ from the ground state's."}, "notes": ["The gradients are for atoms at rest. Vzz is the tensor's principal value of largest size. A coupling is the size of eQVzz/h, for the isotope's tabulated quadrupole moment Q (Stone, IAEA, INDC(NDS)-0833, 2021). A site's number counts its element's sites in the structure's order.", "Spin–orbit coupling is left out, which can move the gradients at and beside Au. In our tests it moved some heavy elements' by next to nothing, and Bi's in Bi₂Se₃ by over half."], "caution": "Some of these results are doubtful; see the notes after them.", "structure": {"cell": {"a": 9.286, "b": 13.548, "c": 6.463, "beta": 123.33}, "sites": [["Ca", "8f", 0.121, 0.1735, 0.0916], ["Ca", "8f", 0.2064, 0.4406, 0.2751], ["Rh", "4e", 0, 0.0016, 0.25], ["Au", "4e", 0, 0.6367, 0.25]], "relaxed_in": "r²SCAN", "starting_structure": "a calculated one from the Alexandria database"}, "values": {"sites": {"Ca1": {"Vzz_1e21_V_per_m2": -1.82, "asymmetry": 0.37, "isotope": "43Ca", "quadrupole_coupling_size_MHz": 1.8, "highest_NQR_line_MHz": 0.38}, "Ca2": {"Vzz_1e21_V_per_m2": -2.39, "asymmetry": 0.8, "isotope": "43Ca", "quadrupole_coupling_size_MHz": 2.36, "highest_NQR_line_MHz": 0.472}, "Rh": {"Vzz_1e21_V_per_m2": -10.5, "asymmetry": 0.29}, "Au": {"Vzz_1e21_V_per_m2": 10.4, "asymmetry": 0.35, "Vzz_axis": "at 31° to its shortest bond (to Ca)", "isotope": "197Au", "quadrupole_coupling_size_MHz": 137, "highest_NQR_line_MHz": 70.0}}}, "ground_state": {"method": "r²SCAN", "program": "dft", "energy_above_hull_meV_per_atom": 0, "magnetic_order": "none"}, "notes_on_the_results": {"notes": ["By Löwdin's projections in the DFT code, Au's d orbitals hold 9.70 electrons, and dxy + dx²−y² − (dxz + dyz)/2 − dz² is +0.01, with z along the axis of Vzz. These counts move charge from anions to cations, so they compare only between sites with like neighbours, and to about 0.03 electron. A positive imbalance makes Vzz more positive, but uneven p orbitals, which aren't counted, often outweigh it.", "The gradient at Au is less sure than the known error says. Those of linear gold(I) were 11 to 38% too small, and those of square-planar gold(III) up to 1.9 mm/s off, most of all where the measured one is near zero.", "At Ca1, Ca2 and Rh, a coarser mesh of k-points may change the gradient by up to a quarter, or by 0.04 × 10²¹ V/m² where it is small."]}, "run_times": {"this_property": ["r²SCAN single point with electric field gradients (12 atoms, 588 k-points): 3.5 min on 4 vCPUs (Intel Xeon).", "r²SCAN single point with electric field gradients on a coarser k-mesh as a check (12 atoms, 288 k-points): 2.1 min on 4 vCPUs (Intel Xeon).", "r²SCAN single point (12 atoms, 288 k-points): 23 s on 16 vCPUs (AMD EPYC).", "Together these used 29 vCPU-minutes."]}}